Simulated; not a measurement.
{"reaction": "[Ni(H₂O₂)(O₂)(H₂O)₄]⁺ + e⁻ ⇌ [Ni(HO₂)₂(H₂O)₄]", "what": "Reduction of Ni(III) with 2 × peroxide, at a net charge of +1, to Ni(II), with no proton", "ligand": {"name": "peroxide", "as_a_neutral_molecule": "H₂O₂", "SMILES_without_its_movable_protons,_and_with_its_donors_numbered": "[O-:1][O-:2]"}, "about": "An equilibrium in water at 25 °C and infinite dilution, of the sort that decides what wet etches, cleans and polishes dissolve and keep in solution. A complex here has one central atom, and is given in its lowest form found, with whatever number of bound waters that has. Ions and ligands are crossed to fill series, so many of these species would really precipitate, polymerise or react further, or form too slowly to be seen, and none of that is considered.", "series": ["Reduction of M(III) with 2 × peroxide, at a net charge of +1, to M(II), with no proton", "Reduction of Ni(III) with 2 × L, at a net charge of +1, to Ni(II), with no proton", "Reduction of Ni(III) with n × peroxide, at a net charge of +3 − n, to Ni(II), with no proton", "Reduction of Ni(III) with 2 × peroxide, at a net charge of q, to Ni(II), with no proton"], "method": {"solvent": "There are two models of the water, both inside a continuum. The fuller one gives each solute 12 explicit outer waters, beyond any that are bound to its centre. The other has no outer waters. The continuum has no hydrogen bonds, and hydrates small or highly charged ions too weakly, so without outer waters a reaction that neutralises charge is often too favourable by many powers of ten.", "structures": "The learned potential OrbMol-v2, with a cheap continuum and corrections from DFT, searched the number of bound waters, the donors, the protons' places, the shape and the conformation. The lowest forms were then relaxed in B3LYP-D4 by PySCF, in C-PCM water with SMD's radii, with def2-SVP on H to F, def2-TZVP on heavier atoms (less the main groups' f functions), and diffuse functions on N, chalcogens and halogens. They were ranked by their free energy in ωB97M-V, the main method, less 8 kJ/mol for each bound water, which is our estimate of its gain from outer waters. The lowest was given outer waters, as were any close second and any likely form with one or two more bound waters, which may last only among outer ones. The lowest of those was then taken, by that method and the potential's vibrations, or by DFT's own where those were in doubt. It's used in every method. The model with no outer waters uses the form from which that cluster was begun, which needn't be its own lowest. Except under its clusters, a species is described below as it is with no outer waters.", "outer_waters": "The learned potential searched about 250 arrangements of the outer waters on that form, and B3LYP-D4 relaxed the whole of the likeliest cluster in which the solute keeps its protons and ligands. Its vibrations are from one-sided differences of DFT's forces, less the potential's estimate of their anharmonic error. A solute X has the chemical potential of X(H₂O)₁₂, less that of (H₂O)₁₂ at a twelfth of the liquid's concentration. One minimum so stands for the liquid's many arrangements. Bound waters may come off as it relaxes, which leaves more than 12 outer ones, and those further ones are subtracted at water's own chemical potential. The solute's conformation isn't searched again among the waters, so it may keep an inner hydrogen bond that they would really open. A free ligand, or an ion with only water's ligands, usually has the mean of two or three independent searches. Any CCSD(T) value with outer waters is ωB97M-V's, plus what CCSD(T) changes in the reaction without them, in which each proton is for this counted as H₃O⁺ less H₂O. There is none if a species has another form among the waters.", "free_energies": "All methods share the terms for nuclear motion: a rigid rotor with B3LYP-D4's unscaled harmonic vibrations, from differences of its forces, with Grimme's free-rotor entropy for modes under about 100 cm⁻¹. Small imaginary wavenumbers, which waters' nearly free turns often give, count as real. The terms include the spin's multiplicity and the symmetry number, which for a complex and its clusters is that of its donors on the nearest ideal polyhedron, halved if it's chiral and its ligand isn't. A linear complex has the whole molecule's, if that is larger. Other forms, conformers and orbital degeneracy aren't counted. Solutes are at 1 mol/L, and water is the pure liquid.", "energies": "Final energies are single points by PySCF, in the def2-TZVPD basis with density fitting, in SMD's continuum of water at 25 °C, with SMD18's radii for Br and I and at least 2 Å for each metal. Elements past Kr have def2's scalar-relativistic core potentials, and there is no other relativity, no spin–orbit coupling and no counterpoise correction. The second continuum is C-PCM, with 1.2 times the van der Waals radii (1.32 Å for H, and at least 2.4 Å for metals) and no surface tensions. The values in a vacuum are on the same structures. There most ions with two or more negative charges don't bind their last electrons, which only the basis holds in. Open shells are unrestricted. Several fillings of the centre's open shell were tried where its levels lie close.", "water": "With outer waters, a water molecule's chemical potential is the step from (H₂O)₁₂ to (H₂O)₁₃, by the means of about 16 searches of each. Without them, it's that of one molecule in the continuum, at 55.34 mol/L.", "protons": "With outer waters, the proton's chemical potential is calculated, as the step from (H₂O)₁₂ to H⁺(H₂O)₁₂. Without them it isn't calculated: its hydration free energy is −1112.5 kJ/mol, which Tissandier and colleagues derived from measurements (as given by Kelly, Cramer and Truhlar, J. Phys. Chem. B 111, 408).", "electrons": "The electron is at the standard hydrogen electrode, with H₂ gas at 1 bar calculated in the same method.", "properties": "Charges, spins and Wiberg's bond orders are of ωB97M-V's orbitals in SMD, in intrinsic atomic orbitals that are built on the free atoms' Hartree–Fock orbitals. The frontier levels are that calculation's too, where the lowest empty one is often a diffuse state, and the dipole is about the centre of mass.", "tests": "Of 464 species that were searched again with twice the starts, 13 came out over 14 kJ/mol lower with outer waters, which is 2.5 powers of ten in a constant, and 13 as much higher. The largest fall was 25 kJ/mol. Of 925 searches of outer waters on ions that had several, 1 ended over 25 kJ/mol above their middle one, or the lower of two. Such a stray is left out, but wouldn't be noticed in a complex with a ligand, which nearly always has only one. In 189 reactions with no outer waters, ωB97M-V/def2-QZVPPD was 2.9 kJ/mol from the main method on average (4.2% of their free energies' mean size). In 189 reactions with no outer waters, ωB97M-V by Psi4 was 0.9 kJ/mol from the main method on average (1.3% of their free energies' mean size).", "runs": "The runs below include those on rival forms, whose warnings needn't apply to the forms that are used."}, "doubts": ["Some of these results are doubtful; see the notes after them."], "results": [{"model": "with 12 outer waters", "equation": "[Ni(H₂O₂)(O₂)(H₂O)₄]⁺ + e⁻ ⇌ [Ni(HO₂)₂(H₂O)₄]", "known_error": "Against 76 potentials that were measured, or follow from measured constants, ωB97M-V's values with 12 outer waters were 0.20 V off on average (34% of their mean size), with a mean error of +0.12. The other methods' average misses were: PBE0-D3(BJ) 0.19, r²SCAN-D4 0.31, CCSD(T) 0.08 (on 12). Between like-charged cases that differ only in the ion or the ligand, the 104 changes were off by 35% of their measured mean size, and 96% of the 83 of 0.2 V or more had the right sign. Within one oxidation state, the 46 changes were off by 14% of their measured mean size, and 100% of the 35 of 0.2 V or more had the right sign. The check of ωB97M-V, whose marks were 0.3 V, 50% and 85%, was passed. For the 4 with this case's charges, the mean error was +0.19. Too few have this ion or this ligand to give an error for those.", "scatter": "Independent searches of one solute's outer waters scatter by about 6 kJ/mol, which here is a standard deviation of about 0.08 in the value.", "standard potential against the hydrogen electrode, in V": {"ωB97M-V": 0.61, "PBE0-D3(BJ)": 0.6, "r²SCAN-D4": 0.6}, "agreement": "The 3 methods agree in sign, and span 0.01, or 2% of ωB97M-V's value. They share the structures and the model of the water, whose errors aren't in that spread."}, {"model": "with no outer waters", "equation": "[Ni(H₂O₂)(O₂)(H₂O)₄]⁺ + e⁻ ⇌ [Ni(HO₂)₂(H₂O)₄]", "known_error": "Against 76 potentials that were measured, or follow from measured constants, ωB97M-V's values with no outer waters were 0.47 V off on average (83% of their mean size), with a mean error of +0.43. The other methods' average misses were: PBE0-D3(BJ) 0.36, r²SCAN-D4 0.27, LC-ωPBE-D3(BJ) 0.44, CCSD(T) 0.29 (on 12). Between like-charged cases that differ only in the ion or the ligand, the 104 changes were off by 29% of their measured mean size, and 99% of the 83 of 0.2 V or more had the right sign. Within one oxidation state, the 46 changes were off by 18% of their measured mean size, and 100% of the 35 of 0.2 V or more had the right sign. The check of ωB97M-V, whose marks were 0.3 V, 50% and 85%, was missed. For the 4 with this case's charges, the mean error was +0.48. Too few have this ion or this ligand to give an error for those.", "standard potential against the hydrogen electrode, in V": {"ωB97M-V": 0.35, "PBE0-D3(BJ)": 0.07, "r²SCAN-D4": 0.07, "LC-ωPBE-D3(BJ)": 0.06}, "agreement": "The 4 methods agree in sign, and span 0.29, or 83% of ωB97M-V's value. They share the structures and the model of the water, whose errors aren't in that spread.", "in_another_continuum": {"ωB97M-V in C-PCM": 0.34}}], "free_energy's_parts_kJ_per_mol, with H₂ as the reductant": {"ωB97M-V energy in a vacuum": 875.1, "ωB97M-V SMD solvation": 211.0, "the protons' cited hydration": -1112.5, "B3LYP-D4 nuclear motion, with spin and symmetry": -7.7, "total with no outer waters": -34.1, "ωB97M-V change to the model with outer waters": -24.6, "total with 12 outer waters": -58.8}, "species": [{"species": "[Ni(H₂O₂)(O₂)(H₂O)₄]⁺", "spin": "quartet", "spins_tried": ["doublet", "quartet"], "ωB97M-V_⟨S²⟩": 3.758, "coordination_number": 6, "shape": "octahedral", "opposite_each_other": ["H₂O and H₂O", "H₂O and O of O₂", "H₂O and OH of H₂O₂"], "bonds_to_the_centre": [{"donor": "O of O₂", "B3LYP-D4_lengths_Å": [2.048], "ωB97M-V_bond_orders": [0.24]}, {"donor": "OH of H₂O₂", "B3LYP-D4_lengths_Å": [2.119], "ωB97M-V_bond_orders": [0.16]}, {"donor": "H₂O", "B3LYP-D4_lengths_Å": [2.079, 2.089, 2.093, 2.099], "ωB97M-V_bond_orders": [0.16, 0.17, 0.16, 0.15]}], "ωB97M-V_charges_e": {"Ni": 1.37, "O₂": -0.72, "H₂O₂": -0.01, "H₂O, on average": 0.09}, "ωB97M-V_spin_on_the_centre": 1.75, "the_ligands'_movable_protons_are_on": {"O, bound to the centre": 1, "O": 1}, "most_positive_proton": {"on": "O", "ωB97M-V_charge_e": 0.441, "B3LYP-D4_bond_length_Å": 0.975}, "ωB97M-V_levels_eV": {"highest filled": -9.028, "lowest empty": -0.046}, "ωB97M-V_dipole_D": 15.34, "ωB97M-V_SMD_solvation_energy_kJ_per_mol": -388.4, "B3LYP-D4_zero_point_energy_kJ_per_mol": 348.3, "symmetry_number": 1, "searched": {"relaxations by the learned potential": 352, "constitutions ranked by DFT": 50, "forms that DFT began to relax": 16}, "other_forms": [{"form": "[Ni(H₂O₂)(O₂)(H₂O)₃]⁺", "spin": "doublet", "shape": "square pyramidal", "donors": {"OH of H₂O₂": 1, "O of O₂": 1, "H₂O": 3}, "the_ligands'_movable_protons_are_on": {"O": 1, "O, bound to the centre": 1}, "free_energy_above_it_with_no_outer_waters_kJ_per_mol": {"ωB97M-V": 51.8, "PBE0-D3(BJ)": 49.2, "r²SCAN-D4": 60.6, "LC-ωPBE-D3(BJ)": 47.3}}, {"form": "[Ni(H₂O₂)(O₂)(H₂O)₃]⁺", "spin": "doublet", "shape": "octahedral", "donors": {"OH of H₂O₂": 1, "O of O₂": 2, "H₂O": 3}, "the_ligands'_movable_protons_are_on": {"O": 1, "O, bound to the centre": 1}, "free_energy_above_it_with_no_outer_waters_kJ_per_mol": {"ωB97M-V": 61.2, "PBE0-D3(BJ)": 68.5, "r²SCAN-D4": 70.8, "LC-ωPBE-D3(BJ)": 62.9}}], "B3LYP-D4_harmonic_wavenumbers_cm⁻¹": "8 49 72 90 107 116 118 121 128 148 152 157 177 192 207 233 263 280 301 332 350 351 355 408 450 469 475 531 601 609 614 681 941 1024 1228 1358 1524 1573 1580 1585 1587 2785 3666 3726 3747 3748 3749 3799 3819 3821 3822", "B3LYP-D4_atoms_Å": "Ni 0.000 0.000 0.000; O 1.788 -0.591 0.804; O 2.833 0.001 0.269; O 1.221 1.144 -1.301; O 1.340 0.573 -2.617; O -1.014 -1.198 1.363; O -0.034 1.640 1.301; O -1.818 0.648 -0.825; O 0.061 -1.564 -1.383; H 2.088 0.853 -0.843; H 1.079 1.322 -3.182; H -0.561 -1.297 2.217; H -1.907 -0.883 1.580; H 0.160 2.490 0.871; H -0.890 1.767 1.742; H -1.898 1.614 -0.879; H -1.970 0.328 -1.730; H -0.798 -1.977 -1.569; H 0.355 -1.168 -2.226", "its_clusters_with_outer_waters": [{"hydrogen_bonds_given_to_the_outer_waters": 9, "hydrogen_bonds_taken_from_them": 4, "ωB97M-V_charge_on_them_e": 0.43, "B3LYP-D4_bonds_to_the_centre_Å": {"O of O₂": [2.085], "OH of H₂O₂": [2.114], "H₂O": [2.072, 2.081, 2.091, 2.114]}, "ωB97M-V_chemical_potential_less_that_with_no_outer_waters_kJ_per_mol": -13.3}], "the_first_cluster's_B3LYP-D4_atoms_Å": "Ni 0.000 0.000 0.000; O 1.853 -0.309 0.906; O 2.872 -0.309 0.075; O 1.205 0.613 -1.626; O 0.985 0.149 -2.970; O -1.116 -0.510 1.680; O 0.087 1.990 0.637; O -1.763 0.441 -1.081; O 0.130 -1.993 -0.549; H 2.070 0.199 -1.329; H 0.327 0.837 -3.271; H -0.712 -1.116 2.356; H -1.453 0.289 2.150; H 0.020 2.669 -0.084; H -0.633 2.187 1.275; H -2.471 0.870 -0.536; H -2.210 -0.351 -1.474; H -0.259 -2.674 0.055; H -0.156 -2.219 -1.466; O -0.045 -2.323 3.363; H -0.406 -2.396 4.259; H 0.907 -2.056 3.463; O -5.345 -0.730 0.835; H -4.641 -1.415 0.883; H -5.777 -0.748 1.702; O -0.602 -2.251 -3.159; H -0.152 -1.384 -3.228; H -1.533 -2.048 -2.927; O -0.957 1.965 -3.177; H -1.586 2.072 -3.906; H -1.421 1.446 -2.471; O -3.072 -1.769 -1.963; H -3.152 -2.049 -1.013; H -3.974 -1.601 -2.275; O 0.173 -6.402 0.983; H 0.510 -6.586 0.092; H -0.480 -7.102 1.144; O -0.005 3.816 -1.375; H -0.382 3.289 -2.118; H -0.642 4.530 -1.222; O 2.507 -1.447 3.294; H 2.336 -0.951 2.454; H 2.712 -0.768 3.954; O -3.055 -2.247 0.705; H -2.453 -1.529 1.013; H -2.515 -3.050 0.871; O -3.820 1.475 0.387; H -4.436 0.714 0.561; H -4.354 2.161 -0.041; O -0.868 -3.846 1.199; H -0.537 -3.465 2.043; H -0.505 -4.759 1.134; O -2.056 1.935 2.370; H -2.829 1.889 1.754; H -2.363 2.352 3.188"}, {"species": "[Ni(HO₂)₂(H₂O)₄]", "spin": "triplet", "spins_tried": ["triplet"], "ωB97M-V_⟨S²⟩": 2.004, "coordination_number": 6, "shape": "octahedral", "opposite_each_other": ["H₂O and H₂O", "H₂O and H₂O", "O of HO₂ and O of HO₂"], "bonds_to_the_centre": [{"donor": "O of HO₂", "B3LYP-D4_lengths_Å": [2.02, 2.02], "ωB97M-V_bond_orders": [0.24, 0.24]}, {"donor": "H₂O", "B3LYP-D4_lengths_Å": [2.138, 2.138, 2.141, 2.141], "ωB97M-V_bond_orders": [0.15, 0.15, 0.14, 0.14]}], "ωB97M-V_charges_e": {"Ni": 1.36, "HO₂, on average": -0.78, "H₂O, on average": 0.05}, "ωB97M-V_spin_on_the_centre": 1.75, "the_ligands'_movable_protons_are_on": {"O": 2}, "most_positive_proton": {"on": "O", "ωB97M-V_charge_e": 0.428, "B3LYP-D4_bond_length_Å": 0.971}, "ωB97M-V_levels_eV": {"highest filled": -8.595, "lowest empty": 0.682}, "ωB97M-V_dipole_D": 6.08, "ωB97M-V_SMD_solvation_energy_kJ_per_mol": -177.5, "B3LYP-D4_zero_point_energy_kJ_per_mol": 346.8, "symmetry_number": 8, "searched": {"relaxations by the learned potential": 528, "constitutions ranked by DFT": 81, "forms that DFT began to relax": 12}, "other_forms": [{"form": "[Ni(HO₂)(H₂O₂)(OH)(H₂O)₃]", "spin": "triplet", "shape": "octahedral", "donors": {"OH of HO₂": 1, "OH of H₂O₂": 1, "H₂O": 3, "OH": 1}, "the_ligands'_movable_protons_are_on": {"O, bound to the centre": 2, "O": 1}, "free_energy_above_it_with_no_outer_waters_kJ_per_mol": {"ωB97M-V": 7.5, "PBE0-D3(BJ)": 2.0, "r²SCAN-D4": 0.6, "LC-ωPBE-D3(BJ)": 4.6}}, {"form": "[Ni(HO₂)₂(H₂O)₃]", "spin": "triplet", "shape": "square pyramidal", "donors": {"O of HO₂": 2, "H₂O": 3}, "the_ligands'_movable_protons_are_on": {"O": 2}, "free_energy_above_it_with_no_outer_waters_kJ_per_mol": {"ωB97M-V": 9.4, "PBE0-D3(BJ)": 3.9, "r²SCAN-D4": 9.7, "LC-ωPBE-D3(BJ)": 3.1}}], "B3LYP-D4_harmonic_wavenumbers_cm⁻¹": "44 48 65 103 112 123 138 142 152 161 175 202 217 238 250 273 280 292 296 299 308 407 415 431 441 448 454 534 540 549 562 820 825 887 888 1266 1268 1580 1581 1584 1587 3377 3380 3735 3736 3751 3752 3805 3806 3826 3828", "B3LYP-D4_atoms_Å": "Ni 0.000 0.000 0.000; O 2.838 -0.524 0.250; O 1.570 -0.929 0.867; O -1.611 2.293 -0.734; O -1.641 0.829 -0.837; O 1.293 0.531 -1.618; O 0.365 1.872 0.968; O -1.156 -0.672 1.673; O -0.560 -1.805 -1.006; H -0.774 -0.395 2.521; H 0.141 -2.468 -0.893; H 1.234 2.247 0.755; H 2.126 0.281 -1.146; H 3.182 0.144 0.867; H -1.293 2.571 -1.610; H -2.033 -0.257 1.646; H -0.289 2.377 0.424; H -0.638 -1.684 -1.966; H 1.346 1.488 -1.762", "forms_compared_with_outer_waters": {"about": "Each is from its own search, and as DFT left it. Their free energies are by ωB97M-V and the learned potential's vibrations, and are unsure by about 10 kJ/mol. ", "forms": [{"form": "[Ni(HO₂)₂(H₂O)₄]", "spin": "triplet", "shape": "octahedral", "donors": {"O of HO₂": 2, "H₂O": 4}, "the_ligands'_movable_protons_are_on": {"O": 2}, "free_energy_kJ_per_mol": 0}, {"form": "[Ni(HO₂)(H₂O₂)(OH)(H₂O)₃]", "spin": "triplet", "shape": "octahedral", "donors": {"OH of HO₂": 1, "OH of H₂O₂": 1, "H₂O": 3, "OH": 1}, "the_ligands'_movable_protons_are_on": {"O, bound to the centre": 2, "O": 1}, "free_energy_kJ_per_mol": 27}]}, "its_clusters_with_outer_waters": [{"hydrogen_bonds_given_to_the_outer_waters": 8, "hydrogen_bonds_taken_from_them": 8, "ωB97M-V_charge_on_them_e": -0.07, "B3LYP-D4_bonds_to_the_centre_Å": {"O of HO₂": [2.063, 2.063], "H₂O": [2.116, 2.119, 2.12, 2.138]}, "ωB97M-V_chemical_potential_less_that_with_no_outer_waters_kJ_per_mol": -45.0}], "the_first_cluster's_B3LYP-D4_atoms_Å": "Ni 0.000 0.000 0.000; O 2.565 -0.622 1.312; O 1.151 -0.959 1.418; O -1.007 2.477 -1.220; O -1.073 1.036 -1.425; O 1.794 0.378 -1.063; O 0.097 1.796 1.115; O -1.716 -0.605 1.089; O -0.337 -1.764 -1.160; H -1.795 -0.064 1.910; H 0.011 -2.517 -0.617; H 1.007 2.024 1.426; H 2.453 0.150 -0.373; H 2.614 0.274 1.732; H -1.959 2.754 -1.288; H -2.506 -0.383 0.544; H -0.194 2.446 0.440; H 0.238 -1.724 -1.967; H 1.887 1.341 -1.300; O 2.529 1.947 2.265; H 3.281 2.538 2.111; H 2.386 1.910 3.248; O 1.678 2.937 -1.875; H 0.717 2.969 -1.685; H 1.719 2.802 -2.851; O 0.569 -0.654 3.945; H 0.802 -0.821 2.973; H 0.532 -1.520 4.376; O -1.508 1.056 3.287; H -0.854 0.442 3.691; H -0.972 1.544 2.626; O -0.538 0.693 -3.944; H -1.368 0.617 -4.437; H -0.788 0.835 -2.971; O 0.853 -3.440 0.612; H 0.262 -3.897 1.229; H 1.031 -2.541 1.028; O -2.910 -2.259 -2.121; H -3.240 -3.066 -1.699; H -1.997 -2.142 -1.767; O 1.962 1.490 4.859; H 1.447 0.677 4.624; H 1.311 2.104 5.231; O 1.511 2.375 -4.586; H 0.750 1.759 -4.442; H 2.232 1.811 -4.904; O -3.697 2.945 -1.356; H -4.010 3.220 -2.232; H -3.935 1.996 -1.287; O -3.507 0.188 -0.880; H -3.562 -0.668 -1.357; H -2.601 0.531 -1.143; O 1.314 -1.243 -3.274; H 0.653 -0.648 -3.696; H 1.722 -0.664 -2.594"}], "notes_on_the_results": {"doubts": ["[Ni(H₂O₂)(O₂)(H₂O)₄]⁺: Its O₂ has a spin population of 1.1 in ωB97M-V, and so is largely a radical. The centre's oxidation state is only formal.", "[Ni(H₂O₂)(O₂)(H₂O)₄]⁺: In a cluster with outer waters: Its O₂ has a spin population of 1.1 in ωB97M-V, and so is largely a radical. The centre's oxidation state is only formal."]}, "run_times": ["a search by a learned potential (OrbMol-v2, with a cheap continuum), with single points and forces by B3LYP-D4 in C-PCM water in PySCF, 4 runs (19 to 22 atoms): 700 to 1,170 s each on 8 vCPUs (AMD EPYC, Intel Xeon).", "relaxation of the likeliest forms by B3LYP-D4 in C-PCM water, in PySCF, 5 runs (16 to 19 atoms): 287 to 1,627 s each on 8 vCPUs (AMD EPYC, Intel Xeon).", "a search by a learned potential (OrbMol-v2, with a cheap continuum), with single points by B3LYP-D4 in C-PCM water in PySCF, 2 runs (3 to 19 atoms): 18 to 738 s each on 8 vCPUs (AMD EPYC).", "relaxation of the likeliest forms by B3LYP-D4 in C-PCM water, in PySCF (3 atoms): 17 s on 4 vCPUs (AMD EPYC).", "vibrations by B3LYP-D4 in C-PCM water, in PySCF, 2 runs (2 to 3 atoms): 5 to 7 s each on 4 vCPUs (AMD EPYC).", "def2-TZVPD single points in PySCF, in four functionals in SMD water, and in ωB97M-V also in C-PCM and a vacuum, 16 runs (2 to 19 atoms): 5 to 989 s each on 4 vCPUs (AMD EPYC, Intel Xeon).", "vibrations by B3LYP-D4 in C-PCM water, in PySCF, 6 runs (16 to 19 atoms): 286 to 571 s each on 16 vCPUs (AMD EPYC, Intel Xeon).", "a search of outer waters by a learned potential (OrbMol-v2, with a cheap continuum), 3 runs (55 atoms): 580 to 1,260 s each on 32 vCPUs (AMD EPYC, Intel Xeon).", "relaxation with outer waters by B3LYP-D4 in C-PCM water, in PySCF, 3 runs (55 atoms): 989 to 1,325 s each on 16 vCPUs (AMD EPYC).", "vibrations with outer waters by B3LYP-D4 in C-PCM water, in PySCF, 6 runs (55 atoms): 1,773 to 2,757 s each on 32 vCPUs (AMD EPYC).", "def2-TZVPD single points in PySCF, in three functionals in SMD water, 3 runs (55 atoms): 876 to 1,180 s each on 32 vCPUs (AMD EPYC, Intel Xeon).", "relaxation by B3LYP-D4 in C-PCM water, in PySCF (2 atoms): 17 s on 4 vCPUs (AMD EPYC)."]}